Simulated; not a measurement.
{"formula": "RbMgAsI6", "space_group": "P312", "property": "point defect", "of": {"defect": "Se on As's site"}, "method": {"name": "r²SCAN+rVV10 supercell at one k-point, searched from several starting structures in PBEsol, corrected for its size, and set against HSE06's band edges", "program": "VASP 6.6.1, with our DFT code for the band edges and the permittivity, and pydefect 0.10.1 for the correction"}, "notes": ["Charges from +1 to −3 were calculated, in a supercell of 54 atoms whose images lie 12.9 Å apart. There, at one mean-value k-point, away from Γ, VASP relaxed 19 defect structures with PBEsol, and then, with r²SCAN+rVV10, the best at each charge that the defect held. A relaxation stops, often at its first step in the second functional, once it is predicted to gain under 4 meV more in the first or 8 meV in the second, and that gain is counted. One that runs out of steps may have up to 50 meV left. The size correction (after Kumagai and Oba) uses a static permittivity of 5.6 to 13.1 by axis.", "The remaining notes are on the crystal's structure and ground state.", "The gap of a halide in r²SCAN+rVV10 is typically 25 to 35% too narrow, by our tests.", "With spin–orbit coupling a gap in r²SCAN+rVV10 is usually too narrow, so it needn't be nearer the real one than the gap without."], "caution": "Some of these results are doubtful; see the notes after them.", "values": {"stable_charges": null, "transition_levels": null, "formation_energy_with_fermi_level_at_valence_band_top_eV": null, "formation_energy_with_fermi_level_in_mid_gap_eV": null}, "structure": {"cell": {"a": 7.432, "c": 7.933}, "sites": [["Rb", "1a", 0, 0, 0], ["Mg", "1d", "1/3", "2/3", 0.5], ["As", "1f", "2/3", "1/3", 0.5], ["I", "6l", 0.3695, 0.003, 0.7104]], "relaxed_in": "r²SCAN+rVV10", "starting_structure": "a calculated one from the Alexandria database"}, "ground_state": {"method": "r²SCAN+rVV10", "program": "our DFT code", "energy_above_hull_meV_per_atom": 56, "magnetic_order": "none"}, "notes_on_the_results": {"notes": ["The band edges are HSE06's, by our DFT code, 3.2 eV apart. Aligned by the mean electrostatic potential, HSE06's valence-band top lies 0.28 eV below r²SCAN+rVV10's, and its conduction-band bottom 0.22 eV above r²SCAN+rVV10's, whose gap is 2.71 eV with the supercell's settings. These values leave out spin–orbit coupling, which narrows the ground state's gap by 0.27 eV. Unless it is said below, a deep level stays put while those edges move, so its depth changes by that edge's shift.", "The defect's levels aren't settled, since at a charge of −3 the whole cell rearranged. Started from the same rearrangement, the perfect supercell gains nothing that matters in PBEsol, so the rearrangement is the defect's own, and reaches too far for this cell.", "The study goes on without counting those runs of the defect, so none of the numbers below is settled. As the Fermi level rises through the gap, the defect's charge goes from +1 to 0, then −1, then −2, then −3. (+1/0) lies 1.12 eV above the valence-band top and 2.10 eV below the conduction-band bottom. (0/−1) lies 1.33 eV above the valence-band top and 1.89 eV below the conduction-band bottom. (−1/−2) lies 2.61 eV above the valence-band top and 0.61 eV below the conduction-band bottom. (−2/−3) lies 2.64 eV above the valence-band top and 0.58 eV below the conduction-band bottom. A missing state could only deepen the donor level.", "At a charge of +1, it has 6 I at 2.84 Å, where As had 6 I at 2.88 Å. At a charge of 0, with one unpaired electron and 92% of the atoms' spin on one Se and two I, it has 6 I at 2.79 to 3.31 Å, where As had 6 I at 2.88 Å. At a charge of −1, it has 4 I at 2.80 Å, where As had 6 I at 2.88 Å (of which 2 I are now 4.04 Å away), and lies 1.1 Å off the site, and 6 I atoms have moved 0.7 to 1.0 Å off their sites. At a charge of −2, with one unpaired electron and 64% of the atoms' spin on one Se, it has 4 I at 2.76 to 3.28 Å, where As had 6 I at 2.88 Å (of which 2 I are now 3.92 to 3.97 Å away), and lies 1.0 Å off the site, and 4 I atoms have moved 0.9 to 1.2 Å off their sites. At a charge of −3, it has 2 I at 2.72 to 2.86 Å and 1 Rb at 3.31 Å, where As had 6 I at 2.88 Å (of which 4 I are now 3.87 to 5.55 Å away), and lies 2.7 Å off the site, and one I atom has moved 1.6 Å away from the defect's site.", "Formation energy, not settled: 1.52 eV with the Fermi level in mid-gap (0.68 eV at the valence-band top and −1.28 eV at the conduction-band bottom), with chemical potentials, counted from the elements at 0 K, of −0.29 eV for Se and 0.00 eV for As, in equilibrium with elemental As, solid AsI₃ from the Materials Project and solid AsSeI from the Materials Project. By these energies the crystal can't form from I₂ at 1000 K and 1 bar (−1.06 eV for I), so, of the growths that its competing phases allow, the one that needs the least of that gas is taken, whether or not it is the best. Where the energy is below zero, the defect would form until it had moved the Fermi level. These energies put the crystal 56 meV per atom above its competing phases of other formulas, so it is taken as level with them, which narrows the chemical potentials' range or fixes them.", "At a charge of 0 the defect can capture an electron from the conduction-band bottom, which frees 1.89 eV. Its luminescence isn't settled, since its levels aren't, so these numbers are only for information. The atoms then move, by 31.7 amu^½ Å in mass-weighted distance, and give 0.97 eV to phonons, so the emission peaks at 0.92 eV. Of that relaxation, 0.30 eV is the correction for the cell's size, mostly for the ions' polarisation beyond it. The motion and its forces are only those within the cell. By the forces that set off that motion, the phonons' mean energy is 11 meV, and so the Huang–Rhys factor is 91. That makes the band 0.24 eV wide at half its height in the cold, and 0.53 eV at 300 K. The two states' parabolas cross 0.22 eV up, which is the classical barrier to capture without light. Any error in HSE06's gap passes into these energies.", "At a charge of −3 at least one starting structure didn't settle, or rearranged the whole cell, and is left out.", "These further numbers aren't settled. Another state at a charge of −3 isn't counted, since the whole cell rearranged. If it is counted, then by r²SCAN+rVV10's own states, at +1, 0, −1, −2 and −3, (−1/−3) lies 1.12 eV below the conduction-band bottom.", "At a charge of −3 it has moved so far that it is really an interstitial beside a vacancy. Only the nearest neighbours are listed, so longer bonds may be left out."], "on_the_method": {"known_error": "Twenty donors' levels were 0.15 eV from measured ones on average, but the seven deeper than 0.1 eV were 0.4 off and the worst 1.4; formation energies were 0.5 eV off for Schottky and Frenkel pairs, nearly all in halides, and a like calculation of neutral oxygen vacancies was 0.8 eV off."}}, "run_times": {"this_property": ["Our DFT code, r²SCAN single point, 2 runs (9 atoms): 11 s (3×3×3 k-mesh) and 23 s (5×5×5 k-mesh) on 4 vCPUs (Intel Xeon).", "Our DFT code, r²SCAN single point with band energies, 4 runs (9 atoms): from 13 s (4×4×4 k-mesh, bands at 4 k-points) to 30 s (3×3×3 k-mesh, bands at 36 k-points) on 4 vCPUs (Intel Xeon), summing to 1.7 min.", "Our DFT code, HSE06 single point with band energies (9 atoms, 3×3×3 k-mesh, bands at 4 k-points): 74 s on 16 vCPUs (Intel Xeon).", "Our DFT code, r²SCAN DFPT Γ-point phonons, permittivity and Born charges with their ground state (9 atoms, 4×4×4 k-mesh, further k-points of its own for the field's response): 75 s on 16 vCPUs (Intel Xeon).", "pydefect, finite-size charge corrections, 23 runs: 2 to 3 s each on 4 vCPUs (AMD EPYC), summing to 53 s.", "Its runs, timed or not, include those on the perfect crystal, and any on an element, but not those behind its hull of competing phases."]}}